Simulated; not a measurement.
{"formula": "RhSbSe", "space_group": "P2_13", "property": "dielectric response", "method": {"name": "r²SCAN perturbation theory, at 0 K", "program": "dft", "known_error": "In our tests against measurements, in r²SCAN, electronic permittivities over 5, in transition metals' compounds, were typically 16% too high (12 crystals), and static ones from 20 to 40 were 16% off (20, mostly measured at room temperature)."}, "notes": ["In our tests on crystals that have gaps under 1.5 eV and no Pb or Bi, the electronic permittivity was up to 40% off.", "The indices and the reflectance, at normal incidence, hold well below the gap and above the vibrations, and the polarisability is by Clausius and Mossotti's relation.", "Tensors have x along a and y in the plane of a and b, and a Born tensor is that of the atom at its site's listed position, with a row for each direction of the field.", "The listed frequencies are harmonic, at Γ and transverse, with each degenerate set given once. Stability away from Γ wasn't calculated.", "The static permittivity is for a cell that keeps its shape, so it leaves out any part from a piezoelectric strain.", "The values leave out spin–orbit coupling."], "caution": "Some of these results are doubtful; see the notes after them.", "structure": {"cell": {"a": 6.224}, "sites": [["Rh", "4a", 0.2539, 0.2539, 0.2539], ["Sb", "4a", 0.6271, 0.6271, 0.6271], ["Se", "4a", 0.8713, 0.8713, 0.8713]], "relaxed_in": "r²SCAN", "starting_structure": "a calculated one from the Materials Project"}, "values": {"static_permittivity": 24.9, "electronic_permittivity": 19.7, "ionic_permittivity": 5.28, "refractive_index": 4.44, "principal_refractive_indices": [4.435, 4.435, 4.435], "birefringence": 0.0, "reflectance_below_the_gap": 0.399, "electronic_polarisability_Å3_per_formula_unit": 12.4, "static_permittivity_tensor": [[24.9, 0, 0], [0, 24.9, 0], [0, 0, 24.9]], "electronic_permittivity_tensor": [[19.7, 0, 0], [0, 19.7, 0], [0, 0, 19.7]], "born_charges_e": [{"site": "Rh", "mean": -3.5, "tensor": [[-3.5, -0.61, -1.01], [-1.01, -3.5, -0.61], [-0.61, -1.01, -3.5]]}, {"site": "Sb", "mean": 3.66, "tensor": [[3.66, 0.32, 0.18], [0.18, 3.66, 0.32], [0.32, 0.18, 3.66]]}, {"site": "Se", "mean": -0.16, "tensor": [[-0.16, -0.19, 0.69], [0.69, -0.16, -0.19], [-0.19, 0.69, -0.16]]}], "infrared_active_frequencies_cm-1": [106, 156, 173, 189, 199, 217, 225, 243], "permittivity_that_each_adds": [0.75, 0.08, 2.01, 0.03, 0.1, 0.14, 0.58, 1.57], "other_optical_frequencies_cm-1": [104, 119, 168, 185, 212, 223], "highest_polar_longitudinal_frequency_cm-1": 255}, "ground_state": {"method": "r²SCAN", "program": "dft", "energy_above_hull_meV_per_atom": 0, "magnetic_order": "none"}, "notes_on_the_results": {"notes": ["The k-mesh may be coarse for the vibrations. It wasn't refined further, since a small error in their forces would change the static permittivity by under 4%.", "The least direct gap is only 1.21 eV in r²SCAN, whose gaps are usually too narrow, so the electronic permittivity and the figures that follow from it may be too large. In our tests r²SCAN's ε∞ was 7% above measurement in GaAs, but 29% in Cu₂O, whose band edge has d states.", "Of the 5.28 that the ions add to the mean permittivity, 2.01 comes from the vibration at 173 cm⁻¹ (kinetic energy 63% Se, 19% Sb and 18% Rh), 1.57 from that at 243 cm⁻¹ (57% Rh, 24% Se and 18% Sb) and 0.75 from that at 106 cm⁻¹ (47% Sb, 27% Rh and 26% Se). The polar vibrations' mean frequency, weighted by what each adds and taken over inverse squares, is 170 cm⁻¹.", "The lowest optical vibration's kinetic energy is 63% Sb, 23% Se and 15% Rh, and the highest one's 57% Rh, 24% Se and 18% Sb.", "The remaining notes are on the crystal's structure and ground state.", "Without spin–orbit coupling, a narrow gap in r²SCAN of a compound of Sb, Te, Hg or Tl can be too wide as well as too narrow."]}, "run_times": {"this_property": ["r²SCAN DFPT Γ-point phonons, permittivity and Born charges with their ground state (12 atoms, 5×5×5 k-mesh, further k-points of its own for the field's response): 73 s on 16 vCPUs (AMD EPYC)."]}}